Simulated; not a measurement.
{"formula": "CO2", "space_group": "P4_2/mnm", "property": "spin–orbit splittings at the band edges", "method": {"name": "r²SCAN with spin–orbit coupling", "program": "dft", "known_error": "In our tests on 11 semiconductors with no atom heavier than tellurium, r²SCAN's split-off energies were typically 5% under the measured ones (in Carrier and Wei, arXiv:cond-mat/0403409), while its gaps are usually too narrow, and its spin splittings have had only one test against measurement (Sakano et al., arXiv:1205.3005)."}, "notes": ["The bands, and so the gap, were made self-consistent with spin–orbit coupling, with no atom moved.", "The crystal has an inversion, which with time reversal keeps every level twofold, so no band's spins are split.", "The remaining notes are on the crystal's structure and ground state.", "In a crystal of molecules, the gap in r²SCAN+rVV10 was typically 35 to 45% narrower than by G₀W₀ in our tests."], "caution": "The crystal's structure or ground state is in some doubt; see the notes after the results.", "values": {"r²SCAN_gap_without_the_coupling_eV": 7.28, "r²SCAN_gap_with_the_coupling_eV": 7.28, "valence_top_at": "A", "conduction_bottom_at": "Γ", "valence_spin_splitting_meV": 0, "valence_spin_splitting_coefficient_α_eV_Å": 0, "conduction_spin_splitting_meV": 0, "conduction_spin_splitting_coefficient_α_eV_Å": 0}, "structure": {"cell": {"a": 4.193, "c": 4.605}, "sites": [["C", "2a", 0, 0, 0], ["O", "4f", 0.1957, 0.1957, 0]], "relaxed_in": "r²SCAN+rVV10", "starting_structure": "a calculated one from the Open Quantum Materials Database"}, "ground_state": {"method": "r²SCAN+rVV10", "program": "dft", "energy_above_hull_meV_per_atom": 9, "magnetic_order": "none"}, "notes_on_the_results": {"notes": ["Without the coupling, neither edge is a threefold level that lies clear of the other bands, so no split-off energy is given.", "The remaining notes are on the crystal's structure and ground state.", "The crystal's relaxation began in space group Pnnm with 6 atoms in the primitive cell, and ended within 0.03 Å of the higher symmetry of space group P4_2/mnm.", "The crystal lies 9 meV per atom above another structure of this formula, a measured one (COD 9007643) in space group Pa-3."]}, "run_times": {"this_property": ["r²SCAN single point, 2 runs (6 atoms): 2 s (120 k-points) and 4 s (490 k-points) on 4 vCPUs (AMD EPYC).", "r²SCAN single point with band energies, 2 runs (6 atoms, 120 k-points): 2 s (bands at 16 k-points) and 5 s (bands at 142 k-points) on 4 vCPUs (AMD EPYC).", "r²SCAN+SOC single point with band energies (6 atoms, 120 k-points, with a search for the band edges): 12 s on 16 vCPUs (AMD EPYC).", "Together these used 4.1 vCPU-minutes."]}}